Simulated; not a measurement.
{"formula": "Zr4CoSn", "space_group": "P4/mcc", "property": "orbital make-up of the electronic states", "method": {"name": "r²SCAN, with Löwdin's projections of the states", "program": "our DFT code", "known_error": "In our tests on 61 crystals, our DFT code and VASP agreed within 0.05 eV on a centre and 1 point on a share nine times in ten, but another choice of orbitals often changes a share by 10 to 60% of itself, and typically moves a centre by 0.1 eV, or by 0.3 for an early metal's d and 0.7 for a metal's p."}, "notes": ["Our DFT code projects the states on free atoms' orbitals, made orthogonal by Löwdin's method, and our own script averages over energy, so counts and shares are approximate.", "A shell's centre is the mean energy of the middle 80% of its filled states, over all its element's atoms, and its marks are the means around their 10% and 90% points. Its count includes its share of the bonds, so a formally empty shell has one too.", "Energies are from the Fermi level, and states are counted down to −12 eV, or −17 for Zr 4d, Sn 5s and Sn 5p. A shell may have gaps between its marks, so its centre is a mean and needn't be a level. Weight in a distant band can pull a mark far out, and the centre too.", "Densities of states are of both spins, and are converged to about 5%, except beside narrow peaks and in dips. Those at the Fermi level are averaged over about 0.1 eV, so beside a steep edge they take in its tail.", "The rest of the states lies in shells that aren't named, such as most elements' outer s, or in no orbital, as between the atoms. Most metals' empty p shells aren't projected on, so their neighbours' counts and shares take in part of that weight.", "These states are calculated without spin–orbit coupling, which would split Sn 5p.", "The remaining notes are on the crystal's structure and ground state.", "r²SCAN puts the magnetic metals Cr, Fe and Co too low in energy beside many of their compounds, so one that has been made can seem unstable, most of all where that element is among its competing phases."], "caution": "The crystal's structure or ground state is in some doubt; see the notes after the results.", "structure": {"cell": {"a": 6.661, "c": 5.645}, "sites": [["Zr", "8m", 0.1398, 0.3169, 0], ["Co", "2a", 0, 0, 0.25], ["Sn", "2c", 0.5, 0.5, 0.25]], "relaxed_in": "r²SCAN", "starting_structure": "a calculated one from the Alexandria database"}, "values": {"filled_shells": {"Zr 4d": {"electrons_per_atom": 3.1, "centre_eV": -1.44, "lower_mark_eV": -3.4, "upper_mark_eV": -0.3}, "Co 3d": {"electrons_per_atom": 7.9, "centre_eV": -2.03, "lower_mark_eV": -2.8, "upper_mark_eV": -0.9}, "Sn 5s": {"electrons_per_atom": 1.3, "centre_eV": -7.89, "lower_mark_eV": -9.8, "upper_mark_eV": -3.3}, "Sn 5p": {"electrons_per_atom": 3.0, "centre_eV": -2.82, "lower_mark_eV": -6.2, "upper_mark_eV": -0.9}}, "states_at_the_fermi_level_per_eV_per_atom": 0.87, "mean_states_per_eV_per_atom_in_ranges_from_the_fermi_level": {"−1.5 to 0 eV": 1.14, "−0.3 to 0 eV": 1.1, "0 to 0.3 eV": 0.9, "0 to 1.5 eV": 0.89}, "shares_at_the_fermi_level_percent": {"Zr 4d": 72, "Co 3d": 13, "Sn 5p": 3, "the rest": 11}, "states_at_the_fermi_level_per_eV_per_atom_of_its_element": {"Zr 4d": 0.94, "Co 3d": 0.66, "Sn 5s": 0.025, "Sn 5p": 0.18}}, "ground_state": {"method": "r²SCAN", "program": "our DFT code", "energy_above_hull_meV_per_atom": 88, "magnetic_order": "antiferromagnetic", "kind_of_order_is_decided_in_this_method": false}, "notes_on_the_results": {"notes": ["Within 1.5 eV of the Fermi level the density of states, per eV and atom and averaged over about 0.1 eV, is highest (1.55) at −0.45 eV. It stays above half of that from −2.98 to +0.68 eV, which reaches beyond those 1.5 eV. Within 1.5 eV of the Fermi level it is lowest (0.57) at the upper end of that range.", "The remaining notes are on the crystal's structure and ground state.", "The magnetic order is undecided, since the lowest states are too close to rank with confidence. DFT often gives a metal weak moments that the real one lacks, so this one's may not be real."]}, "run_times": {"this_property": ["Our DFT code, r²SCAN single point with density of states (24 atoms, 6×6×6 k-mesh, 10×10×10 k-mesh for the density of states, spin-polarised): 5.2 min on 16 vCPUs (Intel Xeon)."]}}